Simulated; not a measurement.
{"formula": "Ga3AlAs4", "space_group": "P-43m", "property": "a dopant's or impurity's charge states, levels and formation energy", "of": {"defect": "P on Al's site"}, "series": ["Guests on Al's site in Ga3AlAs4 (P-43m)", "P on Al's site in different crystals"], "results": {"r²SCAN": {"method": {"name": "r²SCAN supercell at one k-point, searched from several starting structures in PBEsol, corrected for its size, and set against HSE06's band edges, with the energies of the states that are stable or nearly so from a larger supercell of 96 atoms at four k-points", "program": "VASP 6.6.1 for the supercells and the alignment of the band edges, and our DFT code for the host's permittivities, gap in HSE06 and competing phases, with our own scripts for the search, the relaxations and the size correction", "known_error": "As it's run here, against 16 measured levels of s and p elements on a site (12 in Si or Ge), this method was 0.09 eV off on average, or 7% of the gap (34% at worst), where guessing mid-gap is 31% off. That passed our mark. It gave no value for 2 more. The tests of the method as it's run here weren't blind: the calculation, and our rules for which values count, were refined after results on those cases had been seen, though nothing was fitted to them. Formation energies were checked only for 8 interstitial 3d metals in Si, and were 0.43 eV (16%) from measured ones on average, and mostly too low.", "formation_energies": "They are VASP's, all lowered by 0.01 eV, which is our DFT code's difference from it on single points at a charge of +1, each with its own elements. That is because VASP's PAW files here are lighter."}, "values": {"host_band_gap_in_HSE06_eV": 1.67, "stable_charges": [2, 1, 0, -1], "transition_levels": [{"charges": "+2/+1", "above_valence_band_eV": 0.72, "below_conduction_band_eV": 0.96}, {"charges": "+1/0", "above_valence_band_eV": 1.03, "below_conduction_band_eV": 0.64}, {"charges": "0/-1", "above_valence_band_eV": 1.65, "below_conduction_band_eV": 0.02}], "formation_energy_with_fermi_level_at_valence_band_top_eV": {"+2": 0.5, "+1": 1.22, "0": 2.25, "-1": 3.91, "-2": 5.93}, "formation_energy_with_fermi_level_in_mid_gap_eV": 2.06, "growth_for_these_energies": {"favours_the_defect": "most", "chemical_potentials_from_elements_at_0_K_eV": {"P": -0.24, "Al": -1.25}, "in_equilibrium_with": ["elemental As", "solid AlAs from the Materials Project", "solid AlP from the Materials Project"]}, "unpaired_electrons": {"+2": 0, "+1": 1, "0": 0, "-1": 1}, "capture_of_a_carrier": {"check_of_the_relaxation_energy": {"method": "r²SCAN in VASP, on its own structures, corrected for each cell's size", "in_the_first_supercell_at_one_k_point_eV": 0.2, "in_96_atoms_with_four_k_points_eV": 0.2}, "charge_before": 2, "captures": "electron", "zero_phonon_line_eV": 0.96, "relaxation_energy_eV": 0.2, "mean_phonon_energy_meV": 23, "huang_rhys_factor": 8.7, "classical_barrier_to_nonradiative_capture_eV": 0.7, "emission_peak_if_radiative_eV": 0.75, "emission_width_at_300_K_eV": 0.25}}, "bader_charges": {"method": "Bader's partition of r²SCAN's density in our DFT code, on VASP's structures and spins, in units of e. They are usually much smaller than formal charges.", "by_the_cell's_charge": {"+2": {"guest": -0.11, "atom_that_it_replaces": 2.1, "nearest_neighbours": [{"element": "As", "count": 4, "mean_charge": -0.4, "in_the_perfect_crystal": -1.1}]}, "+1": {"guest": -0.02, "atom_that_it_replaces": 2.1, "nearest_neighbours": [{"element": "As", "count": 4, "mean_charge": -0.5, "in_the_perfect_crystal": -1.1}]}, "0": {"guest": -0.16, "atom_that_it_replaces": 2.1, "nearest_neighbours": [{"element": "As", "count": 3, "mean_charge": -0.48, "in_the_perfect_crystal": -1.1}]}, "−1": {"guest": -0.18, "atom_that_it_replaces": 2.1, "nearest_neighbours": [{"element": "As", "count": 3, "mean_charge": -0.57, "in_the_perfect_crystal": -1.1}]}}}, "second_code": {"method": "Our DFT code repeated the stable states in r²SCAN as single points on VASP's structures and spins, with its own PAW files and its own energies of the elements. It then searched each for a lower electronic state, with the spin free and the atoms held. The structures, the band edges, any change in a larger supercell and any hydrogen-like estimate are taken from the first calculation, so those aren't checked.", "levels_above_valence_band": {"(+2/+1)": {"VASP_eV": 0.72, "dft_eV": 0.72, "difference_as_percent_of_the_gap": 0.5}, "(+1/0)": {"VASP_eV": 1.03, "dft_eV": 1.03, "difference_as_percent_of_the_gap": -0.2}, "(0/−1)": {"VASP_eV": 1.65, "dft_eV": 1.67, "difference_as_percent_of_the_gap": 1.0}}, "formation_energy_from_the_elements_in_mid_gap": {"VASP_eV": 3.07, "dft_eV": 3.06, "difference_as_percent": -0.2}, "search_by_charge": {"+2": "It found no state more than 0.05 eV lower.", "+1": "It found no state more than 0.05 eV lower.", "0": "It found no state more than 0.05 eV lower.", "−1": "It found no state more than 0.05 eV lower."}}, "g0w0": {"method": "Our DFT code ran G₀W₀ from r²SCAN, without spin–orbit coupling, on the host's own cell, with a k-mesh of 3×3×3, and on the defect's closed shells, with the supercell's 48 sites and one k-point. A closed shell's quasiparticle gives the level with the atoms held, and our own code corrects that for the cell's size, taking its charge as a point. VASP's energy of the relaxation that follows is added where an electron leaves, and subtracted where one arrives. A level that takes several electrons at once is the mean of its steps. These levels weren't converged in the cell's size or checked against measurements, and a d or f level can depend strongly on the functional from which G₀W₀ starts.", "host's_gap_eV": 1.77, "levels": {"(+2/+1)": {"r²SCAN's_level_as_percent_of_HSE06's_gap": 43, "G₀W₀'s_level_above_its_valence_band_eV": 0.85, "as_percent_of_its_gap": 48, "steps": [{"from_charge": 2, "to_charge": 1, "G₀W₀'s_level_with_the_atoms_held_eV": 1.14, "r²SCAN's_relaxation_energy_eV": 0.2, "change_in_a_larger_supercell_eV": -0.08}]}, "(+1/0)": {"r²SCAN's_level_as_percent_of_HSE06's_gap": 62, "G₀W₀'s_level_above_its_valence_band_eV": 1.04, "as_percent_of_its_gap": 59, "steps": [{"from_charge": 0, "to_charge": 1, "G₀W₀'s_level_with_the_atoms_held_eV": -0.15, "r²SCAN's_relaxation_energy_eV": 1.23, "change_in_a_larger_supercell_eV": -0.04}]}, "(0/−1)": {"r²SCAN's_level_as_percent_of_HSE06's_gap": 99, "G₀W₀'s_level_above_its_valence_band_eV": 1.85, "as_percent_of_its_gap": 105, "steps": [{"from_charge": 0, "to_charge": -1, "G₀W₀'s_level_with_the_atoms_held_eV": 2.08, "r²SCAN's_relaxation_energy_eV": 0.25, "change_in_a_larger_supercell_eV": 0.02}]}}}}, "HSE06": {"method": {"name": "HSE06 supercell at one k-point, with the atoms relaxed from where r²SCAN left them after a search in PBEsol, and corrected for its size, with r²SCAN's changes of energy in a larger supercell of 96 atoms at four k-points", "program": "Our DFT code, after the semilocal runs in VASP 6.6.1, with our own scripts for the search, the relaxations and the size correction", "known_error": "As it's run here, against 18 measured levels of s and p elements on a site (13 in Si or Ge), this method was 0.08 eV off on average, or 9% of the gap (36% at worst), and mostly too high, where guessing mid-gap is 32% off. That passed our mark. The tests of the method as it's run here weren't blind: the calculation, and our rules for which values count, were refined after results on those cases had been seen, though nothing was fitted to them."}, "values": {"host_band_gap_eV": 1.67, "stable_charges": [2, 1, 0], "transition_levels": [{"charges": "+2/+1", "above_valence_band_eV": 0.83, "below_conduction_band_eV": 0.84}, {"charges": "+1/0", "above_valence_band_eV": 1.0, "below_conduction_band_eV": 0.67}], "capture_of_a_carrier": {"check_of_the_relaxation_energy": {"method": "r²SCAN in VASP, on its own structures, corrected for each cell's size", "in_the_first_supercell_at_one_k_point_eV": 0.2, "in_96_atoms_with_four_k_points_eV": 0.2}, "charge_before": 2, "captures": "electron", "zero_phonon_line_eV": 0.84, "relaxation_energy_eV": 0.18, "mean_phonon_energy_meV": 25, "huang_rhys_factor": 7.3, "classical_barrier_to_nonradiative_capture_eV": 0.58, "emission_peak_if_radiative_eV": 0.66, "emission_width_at_300_K_eV": 0.24}}}, "DD-RSH-CAM": {"method": {"name": "DD-RSH-CAM supercell at one k-point, with the atoms relaxed from where r²SCAN left them after a search in PBEsol, and corrected for its size, with r²SCAN's changes of energy in a larger supercell of 96 atoms at four k-points", "program": "Our DFT code, after the semilocal runs in VASP 6.6.1, with our own scripts for the search, the relaxations and the size correction", "known_error": "As it's run here, against 16 measured levels of s and p elements on a site (13 in Si or Ge), this method was 0.10 eV off on average, or 10% of the gap (42% at worst), and mostly too high, where guessing mid-gap is 31% off. That passed our mark. It gave no value for 2 more. The tests of the method as it's run here weren't blind: the calculation, and our rules for which values count, were refined after results on those cases had been seen, though nothing was fitted to them."}, "values": {"host_band_gap_eV": 1.89, "stable_charges": [2, 1, 0, -1], "transition_levels": [{"charges": "+2/+1", "above_valence_band_eV": 0.84, "below_conduction_band_eV": 1.05}, {"charges": "+1/0", "above_valence_band_eV": 1.05, "below_conduction_band_eV": 0.84}, {"charges": "0/-1", "above_valence_band_eV": 1.8, "below_conduction_band_eV": 0.09}], "capture_of_a_carrier": {"check_of_the_relaxation_energy": {"method": "r²SCAN in VASP, on its own structures, corrected for each cell's size", "in_the_first_supercell_at_one_k_point_eV": 1.23, "in_96_atoms_with_four_k_points_eV": 1.07, "note": "With those four the defect's level is a partly filled band, which can hide a real Jahn–Teller distortion, so that cell's value may itself be too low."}, "charge_before": 0, "captures": "hole", "zero_phonon_line_eV": 1.05, "relaxation_energy_eV": 1.33, "mean_phonon_energy_meV": null, "huang_rhys_factor": null, "classical_barrier_to_nonradiative_capture_eV": 0.01, "emission_peak_if_radiative_eV": null, "emission_width_at_300_K_eV": null}}}}, "agreement": "The functionals r²SCAN, HSE06 and DD-RSH-CAM agree that this defect can turn positive (a donor level), but not on whether it can also turn negative (an acceptor level): in r²SCAN and DD-RSH-CAM it is stable at a charge of +2, +1, 0 and −1; in HSE06 at +2, +1 and 0. A level counts here however deep it is, and needn't dope the crystal. Of the levels that can be compared, (+2/+1) differs most: r²SCAN, HSE06 and DD-RSH-CAM put it 43%, 50% and 44% of the way up their gaps, and differ by 7% of the gap. These results aren't independent: the hybrids start from r²SCAN's structures and spins, or from each other's, and try no other charge, and r²SCAN takes HSE06's band edges.", "formation_energy_from_the_elements_in_mid_gap": {"about": "The guest comes from its element at 0 K, and any atom that it replaces returns to its own, so no compound limits their chemical potentials. The Fermi level is in the middle of HSE06's gap, and each method has its own lowest charge there. The elements have r²SCAN's structures and magnetic orders in each method, but for weak moments and moves worth under 0.05 eV, and any change that r²SCAN found in a larger supercell is added in each. Unless it's noted otherwise, the r²SCAN and rev-vdW-DF2 values are VASP's, shifted by our DFT code's difference from it on single points in r²SCAN. The HSE06 value comes from the same code and supercells as its levels, with no dispersion forces. The rev-vdW-DF2 value comes from single points in VASP on r²SCAN's structures and spins, at each charge within 0.5 eV of the lowest in r²SCAN. HSE06's and rev-vdW-DF2's formation energies haven't been checked against measurements.", "r²SCAN": {"program": "VASP, shifted towards our DFT code", "charge": 1, "energy_eV": 3.06}, "HSE06": {"program": "our DFT code", "charge": 1, "energy_eV": 3.09, "by_charge_with_fermi_level_at_valence_band_top_eV": {"+2": 1.42, "+1": 2.25, "0": 3.25}}, "rev-vdW-DF2": {"program": "VASP, shifted towards our DFT code", "charge": 1, "energy_eV": 2.71}, "agreement": {"on_the_sign": "they agree", "spread_eV": 0.38, "spread_as_percent_of_the_mean_size": 13}}, "explaining_quantities": {"about": "These are for the first supercell, and the charges that came out stable, except those whose energy is only an estimate. Each functional relaxes from the last one's structure, and stops once it's predicted to gain under 8 meV more (16 in r²SCAN, after its first step), so distances may be a few hundredths of an Å off its own minimum, or still the last one's. One k-point can split bonds that should be equal, by as much as 6% for a soft centre in a narrow gap, and so a splitting of that size doesn't show a real distortion. A guest's move off its site may be false too. Orbitals are Kohn–Sham ones at the supercell's one k-point, which misses the band edges, and count from that functional's own valence-band top with no correction for the cell's charge, so they aren't transition levels. The nearest atoms needn't all be bonded.", "host_band_edges_on_r²SCAN's_structure_with_the_mean_potentials_aligned": {"r²SCAN": {"valence_band_top_eV": 0.0, "conduction_band_bottom_eV": 1.28}, "HSE06": {"valence_band_top_eV": -0.18, "conduction_band_bottom_eV": 1.49}}, "host_static_permittivity_in_r²SCAN_principal_values": [12.6, 12.6, 12.6], "r²SCAN": {"moments_and_shares": "within VASP's atomic spheres", "nearest_atoms_of_the_replaced_atom_Å": {"As": [2.45, 2.45, 2.45, 2.45]}, "by_charge": {"+2": {"no_atom_moved_in_this_functional": true, "nearest_atoms_Å": {"As": [2.38, 2.38, 2.38, 2.39]}, "guest_off_its_site_Å": 0.01, "largest_move_of_a_host_atom_Å": 0.09, "the_cell's_moment_μB": 0, "highest_filled_orbital": {"eV": -0.73, "percent_on_the_guest": 0}, "lowest_empty_orbital": {"eV": 1.09, "percent_on_the_guest": 20}}, "+1": {"no_atom_moved_in_this_functional": true, "nearest_atoms_Å": {"As": [2.44, 2.45, 2.46, 2.47]}, "guest_off_its_site_Å": 0.0, "largest_move_of_a_host_atom_Å": 0.05, "the_cell's_moment_μB": 1, "moment_on_the_guest_μB": 0.1, "highest_filled_orbital": {"eV": 0.83, "percent_on_the_guest": 19}, "lowest_empty_orbital": {"eV": 1.2, "percent_on_the_guest": 19}}, "0": {"nearest_atoms_Å": {"As": [2.36, 2.36, 2.36], "Ga": [3.09]}, "guest_off_its_site_Å": 1.29, "largest_move_of_a_host_atom_Å": 0.17, "the_cell's_moment_μB": 0, "highest_filled_orbital": {"eV": -0.15, "percent_on_the_guest": 13}, "lowest_empty_orbital": {"eV": 1.58, "percent_on_the_guest": 21}}, "-1": {"nearest_atoms_Å": {"As": [2.38, 2.4, 2.48], "Ga": [3.17]}, "guest_off_its_site_Å": 1.1, "largest_move_of_a_host_atom_Å": 0.19, "the_cell's_moment_μB": 1, "moment_on_the_guest_μB": 0.18, "highest_filled_orbital": {"eV": 1.15, "percent_on_the_guest": 26}, "lowest_empty_orbital": {"eV": 1.7, "percent_on_the_guest": 18}}}}, "HSE06": {"moments_and_shares": "Hirshfeld's and Voronoi's, in our DFT code", "nearest_atoms_of_the_replaced_atom_Å": {"As": [2.45, 2.45, 2.45, 2.45]}, "by_charge": {"+2": {"nearest_atoms_Å": {"As": [2.37, 2.38, 2.38, 2.38]}, "guest_off_its_site_Å": 0.01, "largest_move_of_a_host_atom_Å": 0.09, "the_cell's_moment_μB": 0, "highest_filled_orbital": {"eV": -0.78, "percent_on_the_guest": 0}, "lowest_empty_orbital": {"eV": 1.54, "percent_on_the_guest": 13}}, "+1": {"no_atom_moved_in_this_functional": true, "nearest_atoms_Å": {"As": [2.44, 2.45, 2.46, 2.47]}, "guest_off_its_site_Å": 0.0, "largest_move_of_a_host_atom_Å": 0.05, "the_cell's_moment_μB": 1, "moment_on_the_guest_μB": 0.1, "highest_filled_orbital": {"eV": 0.94, "percent_on_the_guest": 13}, "lowest_empty_orbital": {"eV": 1.57, "percent_on_the_guest": 12}}, "0": {"nearest_atoms_Å": {"As": [2.34, 2.35, 2.35], "Ga": [3.08]}, "guest_off_its_site_Å": 1.3, "largest_move_of_a_host_atom_Å": 0.24, "the_cell's_moment_μB": 0, "highest_filled_orbital": {"eV": -0.29, "percent_on_the_guest": 18}, "lowest_empty_orbital": {"eV": 1.99, "percent_on_the_guest": 14}}}}, "DD-RSH-CAM": {"moments_and_shares": "Hirshfeld's and Voronoi's, in our DFT code", "nearest_atoms_of_the_replaced_atom_Å": {"As": [2.45, 2.45, 2.45, 2.45]}, "by_charge": {"+2": {"nearest_atoms_Å": {"As": [2.36, 2.37, 2.37, 2.37]}, "guest_off_its_site_Å": 0.01, "largest_move_of_a_host_atom_Å": 0.09, "the_cell's_moment_μB": 0, "highest_filled_orbital": {"eV": -0.76, "percent_on_the_guest": 0}, "lowest_empty_orbital": {"eV": 1.57, "percent_on_the_guest": 12}}, "+1": {"no_atom_moved_in_this_functional": true, "nearest_atoms_Å": {"As": [2.43, 2.45, 2.45, 2.46]}, "guest_off_its_site_Å": 0.0, "largest_move_of_a_host_atom_Å": 0.05, "the_cell's_moment_μB": 1, "moment_on_the_guest_μB": 0.11, "highest_filled_orbital": {"eV": 0.91, "percent_on_the_guest": 12}, "lowest_empty_orbital": {"eV": 1.6, "percent_on_the_guest": 12}}, "0": {"nearest_atoms_Å": {"As": [2.34, 2.34, 2.34], "Ga": [3.07]}, "guest_off_its_site_Å": 1.31, "largest_move_of_a_host_atom_Å": 0.26, "the_cell's_moment_μB": 0, "highest_filled_orbital": {"eV": -0.29, "percent_on_the_guest": 17}, "lowest_empty_orbital": {"eV": 2.04, "percent_on_the_guest": 13}}, "-1": {"nearest_atoms_Å": {"As": [2.36, 2.39, 2.47], "Ga": [3.16]}, "guest_off_its_site_Å": 1.11, "largest_move_of_a_host_atom_Å": 0.27, "the_cell's_moment_μB": 1, "moment_on_the_guest_μB": 0.25, "highest_filled_orbital": {"eV": 1.24, "percent_on_the_guest": 20}, "lowest_empty_orbital": {"eV": 2.08, "percent_on_the_guest": 13}}}}}, "structure": {"host": {"relaxed_in": "r²SCAN", "relaxed_by": "our DFT code", "cell": {"a": 5.671}, "sites": [["Ga", "3c", 0, 0.5, 0.5], ["Al", "1a", 0, 0, 0], ["As", "4e", 0.2498, 0.2498, 0.2498]], "starting_structure": "an ordered model of a disordered alloy, made by putting other elements into a structure from the Materials Project or the Crystallography Open Database and relaxing it with the learned potential PET-OMat"}, "defect_in_r²SCAN": {"supercell_vectors_Å": [[-5.671, -5.671, 5.671], [-5.671, 5.671, 5.671], [-5.671, 0.0, -11.342]], "the_16_nearest_atoms_from_the_guest_by_charge_Å": {"+2": [["As", -1.38, -1.37, 1.37], ["As", -1.38, 1.37, -1.38], ["As", 1.39, -1.37, -1.38], ["As", 1.39, 1.37, 1.37], ["Ga", 0.08, -2.82, 2.82], ["Ga", -0.07, -2.82, -2.83], ["Ga", -2.83, -2.82, -0.09], ["Ga", -0.05, 2.83, 2.83], ["Ga", 2.84, -2.82, 0.07], ["Ga", 0.06, 2.83, -2.84], ["Ga", -2.84, 2.83, 0.06], ["Ga", 2.85, 2.83, -0.07], ["Ga", -2.83, 0.07, 2.84], ["Ga", 2.85, -0.07, 2.83], ["Ga", -2.85, -0.07, -2.84], ["Ga", 2.84, 0.07, -2.85]], "+1": [["As", -1.41, -1.42, 1.4], ["As", 1.41, -1.42, -1.41], ["As", -1.43, 1.41, -1.42], ["As", 1.43, 1.42, 1.43], ["Ga", 0.05, -2.83, 2.83], ["Ga", -2.83, 0.04, 2.83], ["Ga", 0.03, 2.83, -2.84], ["Ga", -0.05, -2.83, -2.84], ["Ga", -2.84, -2.83, -0.05], ["Ga", 2.84, 0.04, -2.84], ["Ga", 2.84, -2.83, 0.04], ["Ga", -0.03, 2.84, 2.84], ["Ga", 2.85, 2.84, -0.03], ["Ga", -2.85, 2.84, 0.03], ["Ga", 2.85, -0.03, 2.84], ["Ga", -2.85, -0.03, -2.85]], "0": [["As", -0.67, -0.68, 2.16], ["As", -0.67, 2.15, -0.69], ["As", 2.16, -0.68, -0.68], ["Ga", -2.11, -2.12, 0.75], ["Ga", 0.75, -2.12, -2.12], ["Ga", -2.12, 0.75, -2.13], ["As", 2.06, 2.07, 2.06], ["As", -3.5, -0.68, -0.68], ["As", -0.66, -3.52, -0.68], ["As", -0.67, -0.68, -3.52], ["Ga", -2.08, 3.58, 0.81], ["Ga", -2.07, 0.81, 3.59], ["Ga", 0.83, -2.08, 3.59], ["Ga", 0.83, 3.59, -2.08], ["Ga", 3.6, -2.08, 0.82], ["Ga", 3.6, 0.81, -2.08]], "-1": [["As", -2.06, -0.84, 0.83], ["As", 0.78, -0.88, -2.09], ["As", 0.79, 2.18, 0.89], ["Ga", 2.19, -2.21, -0.61], ["Ga", 2.18, 0.68, 2.24], ["Ga", -0.67, -2.23, 2.27], ["As", -1.93, 1.97, -1.91], ["As", 3.59, -0.77, 0.83], ["As", 0.77, -3.61, 0.83], ["As", 0.77, -0.77, 3.65], ["Ga", 2.16, 0.68, -3.44], ["Ga", -3.46, 0.69, 2.21], ["Ga", -3.49, -2.19, -0.66], ["Ga", 2.18, 3.51, -0.61], ["Ga", -0.69, -2.23, -3.51], ["Ga", -0.68, 3.55, 2.27]]}}}, "notes": {"on all the methods": ["Charges from +2 to −2 were calculated, in a supercell of 48 atoms whose images lie 9.8 Å apart. There, at one mean-value k-point, away from Γ, VASP relaxed 68 defect structures with PBEsol, and then, with r²SCAN, the best at each charge that the defect held. A relaxation stops, often at its first step in the second functional, once it is predicted to gain under 4 meV more in the first or 8 meV in the second (16 after its first step), and that gain is counted. One that runs out of steps may have up to 50 meV left. The size correction (after Kumagai and Oba) uses a static permittivity of 12.6. Of the structures in PBEsol, 44 began from random distortions, at charges of +2, +1, 0, −1 and −2. Where PBEsol left other forms near the best there, the lowest few were relaxed in r²SCAN too. Last, six in PBEsol began from the best structure of a nearby charge. That stage found no clearly lower state that is counted.", "Only the nearest neighbours are listed, so longer bonds may be left out.", "Every value leaves out spin–orbit coupling, which in r²SCAN narrows the host's gap by 0.10 eV (8%).", "The host was relaxed with its symmetry kept. On a coarser k-mesh that both codes took, VASP's gap with the supercell's PAW files differs from our DFT code's in HSE06 by −0.017 eV (−1.0%), and in DD-RSH-CAM by −0.084 eV (−4.5%). The conduction-band bottom is set by our DFT code's gap, so depths below it from VASP's cells would change by as much against VASP's own.", "DD-RSH-CAM's share of exact exchange comes from the electronic permittivity in r²SCAN, and wasn't made self-consistent. Fitted to the screening in the random-phase approximation on r²SCAN's bands, its inverse range is 1.20 Å⁻¹.", "The search can still miss a lower structure. In 91 settled defects of a random sample, twelve further random starting structures at each charge that they held lowered the least energy at some Fermi level by over 0.1 eV in 11, in r²SCAN's first supercell. The median of those falls was 0.4 eV (17% of the gap), and the largest 1.9 eV. Counting unstable charges too, 27 of 424 states fell by over 0.1 eV. This record's values include no such further random structures.", "To scale any error here, 0.1 eV is 6% of this crystal's gap in HSE06. The tests and other runs of ours that the methods' notes cite mostly used earlier builds of the programs."], "on r²SCAN": ["Aligned by the mean electrostatic potential, HSE06's valence-band top lies 0.18 eV below r²SCAN's, and its conduction-band bottom 0.21 eV above r²SCAN's, whose gap is 1.28 eV with the supercell's settings. Unless it is said below, a deep level stays put while those edges move, so its depth changes by that edge's shift.", "With r²SCAN, VASP also relaxed the states that are stable or nearly so in a larger supercell, of 96 atoms whose images lie 13.9 Å apart, and corrected them likewise. That changed their energies by +0.05 eV at +2, −0.03 eV at +1, −0.06 eV at 0 and −0.05 eV at −1. In that cell they and the perfect crystal were last relaxed with four k-points in place of one, which by itself changed their energies by up to 0.03 eV. The results include those changes, while the structures and the relaxation that follows a capture are the first cell's. Any other charge takes the change of the nearest one that was repeated. Counting from the valence-band top, the first cell alone gave (+2/+1) at 0.80 eV; (+1/0) at 1.07 eV; (0/−1) at 1.64 eV.", "At a charge of +2, it has 4 As at 2.38 Å, where Al had 4 As at 2.45 Å. At a charge of +1, with one unpaired electron and 81% of the atoms' spin on one P and four As, it has 4 As at 2.44 to 2.47 Å, where Al had 4 As at 2.45 Å. At a charge of 0, it has 3 As at 2.36 Å, where Al had 4 As at 2.45 Å (of which 1 As is now 3.57 Å away), and lies 1.3 Å off the site. At a charge of −1, with one unpaired electron and 56% of the atoms' spin on one P and one As, it has 3 As at 2.38 to 2.48 Å, where Al had 4 As at 2.45 Å (of which 1 As is now 3.36 Å away), and lies 1.1 Å off the site.", "These energies put the crystal 3 meV per atom above its competing phases of other formulas, which is within the functional's error, so it is taken as level with them, which narrows the chemical potentials' range or fixes them.", "At a charge of +2 the defect can capture an electron from the conduction-band bottom, which frees 0.96 eV. The atoms then move, by 1.9 amu^½ Å in mass-weighted distance, and give 0.20 eV to phonons, so the emission peaks at 0.75 eV. Of that relaxation, 0.02 eV is the correction for the cell's size, mostly for the ions' polarisation beyond it. The motion and its forces are only those within the cell. By the forces that set off that motion, the phonons' mean energy is 23 meV, and so the Huang–Rhys factor is 8.7. That makes the band 0.16 eV wide at half its height in the cold, and 0.25 eV at 300 K. The two states' parabolas cross 0.70 eV up, which is the classical barrier to capture without light. Any error in HSE06's gap passes into these energies. Stiff modes rule the phonons' mean energy, so the Huang–Rhys factor is a lower bound. In our tests of an earlier version of this method in GaN, emission peaks were 0.15 to 0.9 eV too low, or 4 to 26% of its gap.", "At a charge of −2, where it isn't stable, the last carriers may be the band's own, which only so small a cell holds near the defect. The level (0/−1) lies inside r²SCAN's own conduction band, and would leave the gap if it moved with that edge to HSE06's. The level (0/−1) lies so near the conduction-band bottom that the charge −1 may not be stable.", "The chemical potentials rest on energies at 0 K in r²SCAN, by our DFT code, of the elements, the host and any competing phases, each relaxed within its symmetry and searched for lower magnetic states in small cells. Those phases were picked from lists of known and predicted crystals by earlier calculations and learned potentials' estimates, so one may have been missed. Unmeasured cells that seem to be only the host with a little of the guest weren't counted."], "on HSE06": ["Our DFT code then relaxed the perfect cell and five of the defect's structures in HSE06, on the same lattice. The perfect cell's atoms hardly moved. The valence-band top and the gap of 1.67 eV are HSE06's by our DFT code for the crystal's own cell, whose atoms were relaxed likewise, but on a k-mesh and with its symmetry kept. That hardly changed the gap.", "At each structure's end our DFT code searched for a lower electronic state, with the net spin free. The atoms were held in that search, so it can miss a state that is lower only once they have moved. For the states that count it found none more than 0.03 eV lower.", "With r²SCAN, VASP also relaxed the states that are stable or nearly so in a larger supercell, of 96 atoms whose images lie 13.9 Å apart, and corrected them likewise. That changed their energies by +0.05 eV at +2, −0.03 eV at +1, −0.06 eV at 0 and −0.05 eV at −1. In that cell they and the perfect crystal were last relaxed with four k-points in place of one, which by itself changed their energies by up to 0.03 eV. HSE06 wasn't run in that cell, and its energies at those charges are given the same changes. Any other charge takes the change of the nearest one that was repeated.", "As the Fermi level rises through the gap, the defect's charge goes from +2 to +1, then 0. (+2/+1) lies 0.83 eV above the valence-band top and 0.84 eV below the conduction-band bottom. (+1/0) lies 1.00 eV above the valence-band top and 0.67 eV below the conduction-band bottom. No negative state was found to be stable in the gap (though the crossing (0/−1) lies only 0.10 eV inside the conduction band).", "Counting from the valence-band top, the study from r²SCAN's energies, in the same gap, has (+2/+1) at 0.72 eV; (+1/0) at 1.04 eV; (0/−1) at 1.65 eV.", "At a charge of +2, it has 4 As at 2.38 Å, where Al had 4 As at 2.45 Å. At a charge of +1, with one unpaired electron and 65% of the atoms' spin on four As and one P, it has 4 As at 2.44 to 2.47 Å, where Al had 4 As at 2.45 Å. At a charge of 0, it has 3 As at 2.35 Å, where Al had 4 As at 2.45 Å (of which 1 As is now 3.51 Å away), and lies 1.3 Å off the site.", "The defect's own relaxation in HSE06 gained 0.00 eV at +2, 0.00 eV at +1, 0.02 eV at 0, 0.01 eV at −1 and 0.01 eV at −2.", "At a charge of +2 the defect can capture an electron from the conduction-band bottom, which frees 0.84 eV. The atoms then move, by 1.8 amu^½ Å in mass-weighted distance, and give 0.18 eV to phonons, so the emission peaks at 0.66 eV. By the forces that set off that motion, the phonons' mean energy is 25 meV, and so the Huang–Rhys factor is 7.3. That makes the band 0.16 eV wide at half its height in the cold, and 0.24 eV at 300 K. The two states' parabolas cross 0.58 eV up, which is the classical barrier to capture without light. Any error in HSE06's gap passes into these energies. Stiff modes rule the phonons' mean energy, so the Huang–Rhys factor is a lower bound. This hybrid's light, as it's calculated here, wasn't checked against measurement.", "The charge +1 is stable by only 0.09 eV, which is within this method's error, so it may not be stable at all."], "on DD-RSH-CAM": ["Our DFT code then relaxed the perfect cell and five of the defect's structures in DD-RSH-CAM, on the same lattice. The perfect cell's atoms moved by up to 0.01 Å, which gained 0.01 eV, and the defect's structures were given the same moves beforehand. The valence-band top and the gap of 1.89 eV are DD-RSH-CAM's by our DFT code for the crystal's own cell, whose atoms were relaxed likewise, but on a k-mesh and with its symmetry kept. That widened the gap by 0.01 eV. DD-RSH-CAM's share of exact exchange falls from 100% at short range to 9% at long range, which is the inverse of the crystal's electronic permittivity, and is half way between at 0.4 Å.", "At each structure's end our DFT code searched for a lower electronic state, with the net spin free. The atoms were held in that search, so it can miss a state that is lower only once they have moved. For the states that count it found none more than 0.03 eV lower.", "With r²SCAN, VASP also relaxed the states that are stable or nearly so in a larger supercell, of 96 atoms whose images lie 13.9 Å apart, and corrected them likewise. That changed their energies by +0.05 eV at +2, −0.03 eV at +1, −0.06 eV at 0 and −0.05 eV at −1. In that cell they and the perfect crystal were last relaxed with four k-points in place of one, which by itself changed their energies by up to 0.03 eV. DD-RSH-CAM wasn't run in that cell, and its energies at those charges are given the same changes. Any other charge takes the change of the nearest one that was repeated.", "As the Fermi level rises through the gap, the defect's charge goes from +2 to +1, then 0, then −1. (+2/+1) lies 0.84 eV above the valence-band top and 1.05 eV below the conduction-band bottom. (+1/0) lies 1.05 eV above the valence-band top and 0.84 eV below the conduction-band bottom. (0/−1) lies 1.80 eV above the valence-band top and 0.09 eV below the conduction-band bottom.", "Counting from the valence-band top, the study from r²SCAN's energies, in HSE06's gap of 1.7 eV, has (+2/+1) at 0.72 eV; (+1/0) at 1.04 eV; (0/−1) at 1.65 eV. That puts (+2/+1) 0.96 eV, (+1/0) 0.64 eV and (0/−1) 0.02 eV below HSE06's conduction-band bottom.", "At a charge of +2, it has 4 As at 2.37 Å, where Al had 4 As at 2.45 Å. At a charge of +1, with one unpaired electron and 65% of the atoms' spin on four As and one P, it has 4 As at 2.43 to 2.46 Å, where Al had 4 As at 2.45 Å. At a charge of 0, it has 3 As at 2.34 Å, where Al had 4 As at 2.45 Å (of which 1 As is now 3.50 Å away), and lies 1.3 Å off the site. At a charge of −1, with one unpaired electron and 54% of the atoms' spin on one P and two As, it has 3 As at 2.36 to 2.47 Å, where Al had 4 As at 2.45 Å (of which 1 As is now 3.29 Å away), and lies 1.1 Å off the site.", "The defect's own relaxation in DD-RSH-CAM gained 0.00 eV at +2, 0.00 eV at +1, 0.03 eV at 0, 0.02 eV at −1 and 0.01 eV at −2.", "At a charge of 0 the defect can capture a hole from the valence-band top, which frees 1.05 eV. The atoms then move, by 8.4 amu^½ Å in mass-weighted distance, and give 1.33 eV to phonons, which is more than that, so it gives off no light. The two states' parabolas cross 0.01 eV up, which is the classical barrier to capture without light. Any error in DD-RSH-CAM's gap passes into these energies. With the atoms held, the captured hole's level lies near its band as the supercell's own run has that, which needn't be at the edge from which these energies count. So it may be mixed with that band's states, which would weaken the forces, and the phonons' energy, the Huang–Rhys factor and any emission's width aren't settled. This hybrid's light, as it's calculated here, wasn't checked against measurement.", "The charge +1 is stable by only 0.11 eV, which is within this method's error, so it may not be stable at all. The level (0/−1) lies so near the conduction-band bottom that the charge −1 may not be stable."]}, "run_times": ["HSE06 single point, with a search for lower states, in our DFT code, 2 runs (48 atoms): 113 to 160 s each on 8 vCPUs (AMD EPYC).", "HSE06 relaxation, with a search for lower states, in our DFT code, 6 runs (48 atoms): 70 to 467 s each on 8 vCPUs (AMD EPYC, Intel Xeon).", "HSE06 band edges of the host in our DFT code (8 atoms): 5 s on 16 vCPUs (AMD EPYC).", "HSE06 relaxation of the host's own cell in our DFT code (8 atoms): 14 s on 8 vCPUs (AMD EPYC).", "HSE06 band edges of the host in our DFT code (8 atoms): 12 s on 8 vCPUs (AMD EPYC).", "DD-RSH-CAM single point, with a search for lower states, in our DFT code, 2 runs (48 atoms): 141 to 437 s each on 8 vCPUs (AMD EPYC, Intel Xeon).", "DD-RSH-CAM relaxation, with a search for lower states, in our DFT code, 6 runs (48 atoms): 105 to 571 s each on 8 vCPUs (AMD EPYC, Intel Xeon).", "DD-RSH-CAM band edges of the host in our DFT code (8 atoms): 8 s on 16 vCPUs (AMD EPYC).", "DD-RSH-CAM relaxation of the host's own cell in our DFT code (8 atoms): 29 s on 8 vCPUs (Intel Xeon).", "DD-RSH-CAM band edges of the host in our DFT code (8 atoms): 76 s on 8 vCPUs (Intel Xeon).", "HSE06 single point of a reference in our DFT code, 2 runs (1 to 4 atoms): 9 to 11 s each on 8 vCPUs (AMD EPYC).", "r²SCAN single point, with a search for lower states, in our DFT code, 5 runs (48 atoms): 27 to 95 s each on 8 vCPUs (AMD EPYC, Intel Xeon).", "r²SCAN single point of a reference in our DFT code, 2 runs (1 to 4 atoms): 2 to 3 s each on 8 vCPUs (AMD EPYC).", "G₀W₀ of the host in our DFT code (8 atoms): 9 s on 16 vCPUs (AMD EPYC).", "G₀W₀ of a doped supercell in our DFT code, 2 runs (48 atoms): 43 to 86 s each on 16 vCPUs (AMD EPYC, Intel Xeon)."]}